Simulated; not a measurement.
{"film": "Ti5Si3", "face": "Ti₅Si₃(0001)", "precursor": "Ti(CH3)Cl3", "co_reactants": ["Si3H8"], "about": "A calculated cycle of thermal atomic layer deposition (ALD), in growth on one face of the film itself, so it says nothing of nucleation on another material. Its values are calculated, and use a measurement only where they say so. The precursor and the process may never have been tried, and volatility wasn't calculated. * marks an adsorbed species, (g) a gas and (s) a solid. Formulas show which atoms are joined, and no multiple bonds.", "caveat": "In rev-vdW-DF2's tests of this slab with Cl, CO and an adatom, a finer k-mesh than the energies' moved an energy of adsorption by up to 0.005 eV (0.2%), and more held layers by 0.08 eV (3.8%), where the percentages are of those energies' mean size. The moments lie in the slab's held underside, and the calculated crystal has none. They vary by a few μB a cell with the method and the k-mesh, at little cost in energy. r²SCAN+rVV10 would make the clean slab a stronger magnet, and 10 meV an atom lower than without spin, but that state isn't used.", "series": ["Thermal ALD on Ti₅Si₃(0001) with Si3H8, in which the metal's precursor changes", "Thermal ALD on Ti₅Si₃(0001) from Ti(CH3)Cl3, in which the co-reactant changes", "Thermal ALD from Ti(CH3)Cl3 and Si3H8, in which the film or its face changes"], "conditions": "Ti(CH3)Cl3 at 10 Pa for 2 s, then Si3H8 at 100 Pa for 10 s, each followed by 5 s in vacuum.", "method": {"slab": "The slab was cut from the crystal at rev-vdW-DF2's lattice (a = 7.444, c = 5.105 Å), and is 7.7 Å thick, with its lowest 53% of atoms held and Si and Ti outermost. In rev-vdW-DF2 it had the lowest surface energy of 13 endings of 3 low-index faces that aren't polar, each in its smallest cell, at chemical potentials midway between those of the film's equilibria with its two neighbouring solids. It's a magnet in rev-vdW-DF2, with up to 0.3 μB on an atom, and the learned potentials that proposed its structures take no spin.", "dft": "Plane-wave PAW DFT in our DFT code. Each adsorbed fragment and each step was calculated alone on a slab about 11 to 14 Å wide. Learned potentials proposed poses and paths, and rev-vdW-DF2 gave the structures and the adsorbates' harmonic vibrations. r²SCAN+rVV10, optB88-vdW and RPBE are single points on those. optB88-vdW is close kin to rev-vdW-DF2, so their agreement shows little. RPBE has no dispersion, and can leave a molecule unbound on those structures, which acts as a false barrier to its landing, so its kinetics means little for bulky precursors. r²SCAN+rVV10 would make this slab a magnet, so for states with a moment it ran without spin, and rev-vdW-DF2's change with spin was added. ", "network": "The steps were listed by rule: the loss of each ligand, the scissions of small fragments, chosen transfers of H and of ligands, and the ways to volatile products. A step outside that list may be faster. A metal complex or silane that any of our cycles doses is taken only in the pose in which it lands, even where a step makes it on the face. Some have a form that is lower by 0.2 to about 2 eV, so such a step can be far too slow. No step here joins C* to C2*, which can matter. ", "rates": "Harmonic transition-state theory, on the adsorbates' own modes less a saddle's lowest, with those under 50 cm⁻¹ raised to that, and ideal gases with their full entropy. There's no tunnelling, and equivalent paths count once. Diffusion and a molecule's landing in its adsorbed state are assumed to have no barrier. An atom joins or leaves a solid, with no barrier, as a bare adatom. On a flat face a lone one usually lies well above the solid, so the last ligand may leave more easily at a real step or island. A metal atom can also do so with one of the face's O, as at a kink, and in a further run with one halogen. Either can give etching, which may or may not be real. Where DFT's layers of a compound film's own elements, or of Al or Zn, gather into islands, atoms also pass straight between those and the solids, which can speed etching as well as growth, though a step's values are a lone adatom's. Other atoms first have to leave theirs.", "simulation": "Our own mean-field rate equations, with 15 sites a nm² and nothing fitted to measurements, ran from the clean face for up to 100 cycles. Residues can go on building up for thousands, so even a growth that isn't marked as still changing may later fall, or stop. By-products never return, one with a metal, Si or B but no C or H leaves no faster than its vapour pressure in that functional allows (where it isn't also a reactant, and the calculated solids and 100 Pa of O2 can make it up; RPBE's is often many powers of ten above the others', and can give false etching), and the face keeps its structure. In a cycle, residues stay on top and block the face, and a solid that their chemical potentials favour is only noted. The precursor was also run by itself, on the steps that all its cycles on this face share, and once more with its metal's carbides, nitrides, oxides and phosphides free to grow and one atomic layer of the film within reach. Any carbon of its own can also become graphite, with no barrier, in a third such run, and in no other. In those three its own O, and its N except on a nitride, are crowded as its other fragments are. No other solid has a surface of its own, so the model can miss the growth of an oxide that ends a real window. The cycles ended sooner only where they repeated exactly, or were very slow to integrate. Any others are marked as still changing if their deposit varied by over 5% plus 0.005 atoms a nm² in the last 30, unless they swing. A swing's mean can depend on the time steps. The metal and each calculated compound of the film's two elements can grow, with no barrier to nucleation or to mixing, though a bare metal atom reaches a compound only through its pure solid, and one atomic layer of the earlier film can react in each cycle, or in the whole of a reactant's run by itself. Many windows rest on that depth. Si or B that nothing takes up stays adsorbed, so its dose limits itself by assumption. Bare foreign adatoms that are under 1e-20 a site name no solid, unless the face also holds islands of them, or bare carbon chains.", "crowding": "A fragment's binding weakens as in DFT's layers of it, or of one with the same two or more atoms other than H, and steeply beyond the densest, which a small cell can make too sharp for a large ligand. Any other, and NH3, is raised by the layer's spreading pressure times its van der Waals footprint, and if it's volatile by at most its binding. Any attraction in DFT's layers is left out, unless single atoms gather into islands. A gas with a calculated vapour pressure counts as volatile above 1e-4 Pa, a sharp switch that can itself start or stop the growth. Only this cycle's own layers lend their curves, so another cycle on this face may crowd the same fragment differently. A molecule that may lie on top of the layer takes almost no room, so one that evaporates slowly can pile up past a layer. A metal complex's saddle is raised as its reactants are, and any other by the mean of its two sides. There are no hydrogen bonds between unlike species, so NH3 and H2O are hindered too much. In 5678 of our rev-vdW-DF2 calculations of a fragment or a saddle in a layer of another, made after this rule was chosen, the mean rise was 0.52 eV, and 0.80 eV by this rule, whose mean error was 0.50 eV (77% of the rises' mean size). 40% of those layers were of O, CO, Cl or F, and 75% on pure metals. A full layer can jam, since a step's products need their whole size in it, which can give a false lack of growth. Growth can be very sensitive to those sizes: making one residue 7% smaller cut one cycle's a hundredfold, and giving fragments that differ only in H their own sizes, in place of one, moved some onsets by over 200 K, in several functionals alike. The model also assumes that H crowds only H, that bare metal atoms crowd only each other, that a co-reactant's own O, N, halogen, Si, B, Al or Zn species crowd only each other (but for O beside a halide or oxide precursor), and that all the rest crowd each other. In DFT's layers those groups do crowd each other. The assumption stands in for a real layer's defects and for reactions on top of it, so the groups' amounts can add up to more than a real face holds. One further run has a single group."}, "checks_against_measurements": ["This model missed our pass mark against published processes (70% of each outcome right, and temperatures within 50 K, better than guessing their median and 75% in order). So did an earlier version, whose cases guided its changes. It ran at its own doses, on flat faces, and is fitted to no case, but wasn't built blind to any. Growth counted, self-limited or not, at any temperature that the paper tried, unless one foreign solid stayed favoured. The figures are rev-vdW-DF2's. Its new cases are too few for a pass. Of 6 processes that grew the metal, it grew it in 3, but all of those are just old cases with one more dose. In 6 that grew an oxide or a nitride, it grew no metal, but nothing else either. For 7 precursors, its temperatures of decomposition were a mean 219 K from the published ones (42% of the absolute temperature; +162 K with its sign), or 120 K (23%; +40 K) if their carbon can become graphite, against 85 K for guessing their median. Many of the published ones are only upper bounds, and one is disputed. On the old cases, which are no test of the changes, it grew the metal in 19 of the 24 that did (RPBE in 4, and rev-vdW-DF2 in 2 if every adsorbate crowds every other), and wrongly in 3 of the 11 that didn't. It was off by 78 K (16%; +58 K) in 18 lowest reported temperatures of growth, against 47 K for guessing, and by 267 K (50%; +255 K) in 8 of decomposition, or 126 K (24%; +37 K) with graphite, against 86 K. Temperatures outside 50 to 650 °C count as those ends, and without graphite 9 of the 15 precursors didn't decompose below 650 °C. Most of the processes that grew the metal burn the ligands of Ru, Rh or Ir, and none confirms the model's growth from a chloride, or of a silicide or an aluminide.", "The model also missed our pass mark on published processes for Co, Cu, Ni, Pt, W and four nitrides, with no silicide or aluminide among them. They were listed beforehand, but the model was then changed after runs on closely related cycles, and a few weren't calculated. In rev-vdW-DF2 it grew the metal in 13 of 15 that did (7 if every adsorbate crowds every other, and 4 in RPBE), though two of those were only a Cu precursor's own decomposition. The count stayed at 13 until more of nitrogen's steps were added, which made it 14, but that came after these results had been seen, so the gain is no test. It grew the metal in just 2 of 12 more that had been set aside as poorer tests. It grew a conducting nitride in 2 of 10 that did, and only from 450 °C. Of 28 that gave an oxide, another nitride or nothing, it wrongly grew the conductor in 11 (4 with that crowding), and nothing in 14. With O₂ or O₃ as the only co-reactant, all 12 processes of Co, Cu, Ni and W really gave oxides, but it gave the metal in 7. It was off by a mean 122 K (23% of the absolute temperature; +89 K with its sign) in 11 lowest reported temperatures of growth, most of all on the nitrides, against 79 K for guessing their median. In 11 temperatures of decomposition, many only bounds and none on Cu or Ni, it was off by 264 K (51%; +264 K), or 135 K (26%; +84 K) with graphite, against 66 K. Those figures count as 650 °C the 2 that didn't grow below that, and the 7 that didn't decompose (1 with graphite).", "Against the tabulated enthalpies of 26 whole reactions of 12 precursors (halides, carbonyls and RuO₄), for each molecule of precursor, the mean absolute error was 1.57 eV (47% of the mean size) in rev-vdW-DF2, 1.59 (47%) in r²SCAN+rVV10, 1.94 (57%) in optB88-vdW and 1.76 (52%) in RPBE. Every one was too far uphill in every method, so the methods' spread doesn't show this error. VASP repeated three of them in all but RPBE, and was a further 0.05 to 0.36 eV uphill (2% to 13% of the error). In rev-vdW-DF2, 93 differences between them of over 0.3 eV (5.1 on average) were 15% off, and 95% had the right sign. So rev-vdW-DF2 missed our pass mark (0.5 eV and 15%). For 3 that burn two precursors' ligands, the mean absolute error was 5.53 eV (8.9% of the mean size) in rev-vdW-DF2, 4.46 (7.1%) in r²SCAN+rVV10, 5.67 (9.1%) in optB88-vdW and 4.88 (7.8%) in RPBE. So rev-vdW-DF2 missed our pass mark (the same).", "Against 15 barriers of small molecules on Ru, Rh, Ir and NiAl, derived from measurements (three are those of functionals that match molecular beams, one of them RPBE), the mean absolute error was 0.41 eV (46% of the mean size) in rev-vdW-DF2, 0.50 (55%) in r²SCAN+rVV10, 0.35 (39%) in optB88-vdW and 0.16 (18%) in RPBE. On average rev-vdW-DF2 put the 7 from the gas 0.56 eV (77%) too low, the 5 splittings on the surface 0.29 eV (31%) too low and the 3 recombinations 0.28 eV (22%) too high. In rev-vdW-DF2, 29 differences between them of over 0.2 eV (0.87 on average) were 58% off, and 86% had the right sign. So rev-vdW-DF2 missed our pass mark (0.2 eV and 25%, with differences under 50% off and 85% right in sign). RPBE met it. Trends between faces are barely tested. No measured case had a halogen, a precursor or a large ligand, or was on Mo or a silicide.", "Against 9 binding energies of H, O and small molecules on Ru, Rh and Ir, derived from measurements, the mean absolute error was 0.33 eV (29% of the mean size) in rev-vdW-DF2, 0.49 (43%) in r²SCAN+rVV10, 0.33 (29%) in optB88-vdW and 0.29 (25%) in RPBE. In rev-vdW-DF2, all of them were too strong. RPBE's error is mostly that of NH₃ and two alkanes, which it binds too weakly or not at all. In rev-vdW-DF2, 7 differences between them of over 0.2 eV (0.61 on average) were 25% off, and 100% had the right sign. So rev-vdW-DF2 missed our pass mark (0.2 eV and 25%, with differences under 50% off and 85% right in sign). Trends between faces are barely tested. No measured case had a halogen, a precursor or a large ligand, or was on Mo or a compound."], "this_network": {"fragments": 57, "steps": {"with a saddle": 73, "with no saddle on their lowest proposed path": 10, "with an estimated top": 4, "dropped, since a fragment of theirs falls apart by itself": 2, "left out for want of a value": 1}, "layers": 12, "left_out": ["SiH3SiH2SiH2* → SiH2SiH2* + SiH3*"]}, "how_steps_are_given": "Each functional's list is the reaction energy and the barrier (electronic, in eV), and log10 of the rate constant per second at 200, 300 and 400 °C. All are for the bare face, and count from reactants that lie apart, so crowding changes them. A rate is the constant times each reactant's coverage, and a landing's is for one site at its dose's pressure. The bonds and the prefactor are rev-vdW-DF2's, and the prefactor goes with the electronic barrier at 300 °C. The lists of fastest steps rank only scissions, chosen transfers and desorption, and not additions or most other reverse steps, which may be faster.", "cycle": {"simulation": "rev-vdW-DF2's at 400 °C", "outcome": "no growth of Ti5Si3, with solid SiC favoured", "route": "A closed route for one unit of film, which doesn't run at any useful rate. It's pieced together from the commonest steps in any of that simulation's cycles, with a preference for taking up a co-reactant and for ordinary by-products.", "net": {"reaction": "5 Ti(CH3)Cl3(g) + 8 Si3H8(g) → Ti5Si3(s) + 5/2 C2H4(g) + 15 SiH3Cl(g) + 6 SiH4(g)", "electronic energy, and free energy at 200, 300 and 400 °C with each gas at 1 bar, in eV": {"rev-vdW-DF2": [1.11, -4.04, -4.99, -5.91], "r²SCAN+rVV10": [1.79, -3.36, -4.31, -5.23], "optB88-vdW": [2.01, -3.14, -4.09, -5.01], "RPBE": [2.29, -2.86, -3.81, -4.73]}, "agreement": "The functionals agree on the sign at 300 °C, where they differ by up to 1.18 eV, or 27% of its mean size.", "by_other_methods": {"about": "Enthalpy at 298 K, partly from measurement. The gases and the solid's free atoms are in each method, in Gaussians, with rev-vdW-DF2's vibrations. The atoms condense by their elements' measured enthalpies of sublimation (CRC Handbook, 2000), and a compound forms from its elements in rev-vdW-DF2. It has no spin–orbit coupling, whose lowering of a heavy atom would put deposition further downhill. No rate or simulation uses it. Against the tabulated enthalpies of 12 reductions of gaseous halides and oxides by H₂, the mean absolute error was 0.46 eV (20% of the mean size) in ωB97M-V, 0.55 (23%) in ωB97M(2) and 0.35 (15%) in CCSD(T). So ωB97M-V missed our pass mark (0.5 eV and 15%). On the 26 reactions by which the slabs' methods were checked, the mean absolute error was 0.72 eV (21% of the mean size) in ωB97M-V, 0.85 (25%) in ωB97M(2) and 0.32 (9.4%) in CCSD(T). On the 3 that burn ligands, the mean absolute error was 1.68 eV (2.7% of the mean size) in ωB97M-V, 1.68 (2.7%) in ωB97M(2) and 0.32 (2.1%) in CCSD(T) (on the 1 that gave a value). No scored case had Rh or Ir.", "enthalpy_at_25_°C_eV": {"CCSD(T)": -2.12, "ωB97M-V": -4.78, "ωB97M(2)": -3.22}}}, "doses": [{"dose": "Ti(CH3)Cl3", "sum": "5 Ti(CH3)Cl3(g) + 18 Si* + 40 H* → Ti5Si3(s) + 5/2 C2H4(g) + 15 SiH3Cl(g)", "steps": [{"step": "Ti(CH3)Cl3(g) → Ti(CH3)Cl3*", "times": "5", "rev-vdW-DF2": [-2.87, 0.0, 3.8, 3.8, 3.7], "r²SCAN+rVV10": [-3.0, 0.0, 3.8, 3.8, 3.7], "optB88-vdW": [-2.83, 0.0, 3.8, 3.8, 3.7], "RPBE": [-1.39, 0.0, 3.8, 3.8, 3.7]}, {"step": "Ti(CH3)Cl3* → Ti(CH2)Cl3* + H*", "times": "5", "rev-vdW-DF2": [-1.27, 0.4, 9.8, 10.2, 10.5], "r²SCAN+rVV10": [-1.3, 0.48, 9.0, 9.5, 9.9], "optB88-vdW": [-1.22, 0.49, 8.9, 9.5, 9.9], "RPBE": [-0.76, 0.86, 4.9, 6.2, 7.1], "bonds_at_the_saddle": "C–H 1.56 Å", "log10_prefactor": 13.8}, {"step": "Ti(CH2)Cl3* → TiCl3* + CH2*", "times": "5", "rev-vdW-DF2": [-1.33, 0.14, 11.7, 12.0, 12.2], "r²SCAN+rVV10": [-1.39, 0.16, 11.5, 11.9, 12.1], "optB88-vdW": [-1.25, 0.11, 12.0, 12.3, 12.5], "RPBE": [-1.37, 0.0, 13.0, 13.1, 13.1], "bonds_at_the_saddle": "Ti–C 2.77 Å", "log10_prefactor": 13.3}, {"step": "TiCl3* → TiCl2* + Cl*", "times": "5", "rev-vdW-DF2": [-0.57, 0.37, 8.7, 9.4, 9.8], "r²SCAN+rVV10": [-0.56, 0.42, 8.2, 8.9, 9.5], "optB88-vdW": [-0.53, 0.37, 8.7, 9.4, 9.8], "RPBE": [-0.45, 0.43, 8.0, 8.8, 9.4], "bonds_at_the_saddle": "Ti–Cl 2.91 Å", "log10_prefactor": 12.6}, {"step": "TiCl2* → TiCl* + Cl*", "times": "5", "rev-vdW-DF2": [-0.51, 0.35, 9.0, 9.6, 10.1], "r²SCAN+rVV10": [-0.51, 0.39, 8.6, 9.3, 9.8], "optB88-vdW": [-0.47, 0.33, 9.1, 9.7, 10.2], "RPBE": [-0.37, 0.38, 8.7, 9.4, 9.8], "bonds_at_the_saddle": "Ti–Cl 2.83 Å", "log10_prefactor": 12.7}, {"step": "TiCl* → Ti* + Cl*", "times": "5", "rev-vdW-DF2": [-0.4, 0.46, 7.8, 8.6, 9.2], "r²SCAN+rVV10": [-0.39, 0.51, 7.3, 8.2, 8.9], "optB88-vdW": [-0.36, 0.46, 7.8, 8.6, 9.2], "RPBE": [-0.2, 0.54, 7.0, 8.0, 8.7], "bonds_at_the_saddle": "Ti–Cl 2.94 Å", "log10_prefactor": 12.7}, {"step": "2 CH2* → C2H4*", "times": "5/2", "rev-vdW-DF2": [0.51, 1.75, -7.0, -3.7, -1.3], "r²SCAN+rVV10": [0.52, 1.85, -8.0, -4.5, -2.1], "optB88-vdW": [0.42, 1.67, -6.2, -3.0, -0.8], "RPBE": [0.17, 1.54, -4.8, -1.8, 0.2], "bonds_at_the_saddle": "C–C 2.28 Å", "log10_prefactor": 11.7}, {"step": "C2H4* → C2H4(g)", "times": "5/2", "rev-vdW-DF2": [1.95, 1.95, -3.6, 0.0, 2.5], "r²SCAN+rVV10": [2.11, 2.11, -5.4, -1.5, 1.2], "optB88-vdW": [1.86, 1.86, -2.7, 0.7, 3.1], "RPBE": [1.07, 1.07, 5.8, 7.7, 9.1], "log10_prefactor": 17.1}, {"step": "Ti* → Ti(s)", "times": "5", "reaction_energy_eV": {"rev-vdW-DF2": 0.0, "r²SCAN+rVV10": -0.03, "optB88-vdW": -0.03, "RPBE": 0.03}}, {"step": "Ti(s) + Si* → TiSi(s)", "times": "5", "reaction_energy_eV": {"rev-vdW-DF2": -1.29, "r²SCAN+rVV10": -1.45, "optB88-vdW": -1.22, "RPBE": -1.39}}, {"step": "5/2 TiSi(s) → 1/2 Ti5Si3(s) + Si*", "times": "2", "reaction_energy_eV": {"rev-vdW-DF2": 0.51, "r²SCAN+rVV10": 0.6, "optB88-vdW": 0.47, "RPBE": 0.6}}, {"step": "Cl* + Si* → SiCl*", "times": "15", "rev-vdW-DF2": [1.47, 1.53, -2.9, -0.1, 1.9], "r²SCAN+rVV10": [1.6, 1.68, -4.5, -1.4, 0.8], "optB88-vdW": [1.46, 1.49, -2.5, 0.3, 2.2], "RPBE": [1.27, 1.33, -0.8, 1.6, 3.4], "bonds_at_the_saddle": "Si–Cl 2.59 Å", "log10_prefactor": 13.3}, {"step": "SiCl* + H* → SiHCl*", "times": "15", "rev-vdW-DF2": [0.52, 1.25, -0.7, 1.6, 3.2], "r²SCAN+rVV10": [0.53, 1.34, -1.6, 0.8, 2.6], "optB88-vdW": [0.5, 1.26, -0.9, 1.5, 3.1], "RPBE": [0.45, 1.24, -0.6, 1.7, 3.3], "bonds_at_the_saddle": "Si–H 2.17 Å", "log10_prefactor": 12.6}, {"step": "SiHCl* + H* → SiH2Cl*", "times": "15", "rev-vdW-DF2": [0.84, 1.22, 0.3, 2.6, 4.2], "r²SCAN+rVV10": [0.84, 1.37, -1.3, 1.3, 3.1], "optB88-vdW": [0.83, 1.2, 0.5, 2.8, 4.3], "RPBE": [0.76, 1.27, -0.2, 2.2, 3.8], "bonds_at_the_saddle": "Si–H 2.04 Å", "log10_prefactor": 13.3}, {"step": "SiH2Cl* + H* → SiH3Cl*, with no saddle by assumption", "times": "15", "note": "Many starts of SiH3Cl* fell apart as they relaxed on the learned potential PET-MAD, so the simulation lets it split and rejoin with no saddle, beside any path that has one. DFT didn't test that.", "reaction_energy_eV": {"rev-vdW-DF2": 1.08, "r²SCAN+rVV10": 1.15, "optB88-vdW": 1.05, "RPBE": 0.99}}, {"step": "SiH3Cl* → SiH3Cl(g)", "times": "15", "rev-vdW-DF2": [2.65, 2.65, -10.9, -6.1, -2.8], "r²SCAN+rVV10": [2.79, 2.79, -12.5, -7.4, -3.8], "optB88-vdW": [2.54, 2.54, -9.8, -5.2, -2.0], "RPBE": [1.71, 1.71, -0.9, 2.2, 4.3], "log10_prefactor": 17.2}]}, {"dose": "Si3H8", "sum": "8 Si3H8(g) → 6 SiH4(g) + 18 Si* + 40 H*", "steps": [{"step": "Si3H8(g) → Si3H8*", "times": "8", "rev-vdW-DF2": [-2.64, 0.0, 4.9, 4.9, 4.8], "r²SCAN+rVV10": [-2.74, 0.0, 4.9, 4.9, 4.8], "optB88-vdW": [-2.53, 0.0, 4.9, 4.9, 4.8], "RPBE": [-1.47, 0.0, 4.9, 4.9, 4.8]}, {"step": "Si3H8* → SiH3SiH2SiH2* + H*, with no saddle by assumption", "times": "8", "note": "Many starts of Si3H8* fell apart as they relaxed on the learned potential PET-MAD, so the simulation lets it split and rejoin with no saddle, beside any path that has one. DFT didn't test that.", "reaction_energy_eV": {"rev-vdW-DF2": -1.97, "r²SCAN+rVV10": -2.09, "optB88-vdW": -1.71, "RPBE": -1.51}}, {"step": "SiH3SiH2SiH2* → SiH3SiH2* + SiH2*", "times": "8", "note": "Its top isn't a converged saddle, but is held where a learned potential's was.", "rev-vdW-DF2": [-0.8, 0.78, 4.7, 6.2, 7.2], "r²SCAN+rVV10": [-0.81, 0.79, 4.7, 6.1, 7.2], "optB88-vdW": [-0.9, 0.86, 3.9, 5.5, 6.6], "RPBE": [-0.72, 0.88, 3.7, 5.3, 6.5], "log10_prefactor": 13.0}, {"step": "SiH3SiH2* → SiH2* + SiH3*", "times": "8", "rev-vdW-DF2": [-1.0, 0.58, 7.2, 8.2, 8.9], "r²SCAN+rVV10": [-1.01, 0.65, 6.4, 7.6, 8.4], "optB88-vdW": [-0.93, 0.6, 7.0, 8.0, 8.8], "RPBE": [-0.76, 0.66, 6.3, 7.5, 8.3], "bonds_at_the_saddle": "Si–Si 4.28 Å", "log10_prefactor": 13.3}, {"step": "SiH3* → SiH2* + H*", "times": "2", "rev-vdW-DF2": [-0.64, 0.56, 7.4, 8.4, 9.1], "r²SCAN+rVV10": [-0.66, 0.68, 6.1, 7.3, 8.2], "optB88-vdW": [-0.6, 0.59, 7.2, 8.2, 8.9], "RPBE": [-0.5, 0.75, 5.5, 6.8, 7.7], "bonds_at_the_saddle": "Si–H 2.02 Å", "log10_prefactor": 13.4}, {"step": "SiH2* → SiH* + H*", "times": "18", "rev-vdW-DF2": [-0.86, 0.38, 9.8, 10.5, 10.9], "r²SCAN+rVV10": [-0.9, 0.35, 10.1, 10.7, 11.1], "optB88-vdW": [-0.84, 0.41, 9.5, 10.2, 10.7], "RPBE": [-0.8, 0.33, 10.3, 10.9, 11.3], "bonds_at_the_saddle": "Si–H 2.12 Å", "log10_prefactor": 13.8}, {"step": "SiH* → Si* + H*", "times": "18", "rev-vdW-DF2": [-0.9, 0.25, 10.6, 11.0, 11.3], "r²SCAN+rVV10": [-0.99, 0.23, 10.7, 11.1, 11.4], "optB88-vdW": [-0.88, 0.27, 10.3, 10.7, 11.1], "RPBE": [-0.83, 0.26, 10.5, 10.9, 11.2], "bonds_at_the_saddle": "Si–H 2.11 Å", "log10_prefactor": 13.2}, {"step": "SiH3* + H* → SiH4*, with no saddle by assumption", "times": "6", "note": "Many starts of SiH4* fell apart as they relaxed on the learned potential PET-MAD, so the simulation lets it split and rejoin with no saddle, beside any path that has one. DFT didn't test that.", "reaction_energy_eV": {"rev-vdW-DF2": 1.04, "r²SCAN+rVV10": 1.08, "optB88-vdW": 1.04, "RPBE": 0.99}}, {"step": "SiH4* → SiH4(g)", "times": "6", "rev-vdW-DF2": [2.4, 2.4, -8.9, -4.5, -1.4], "r²SCAN+rVV10": [2.57, 2.57, -10.7, -6.0, -2.7], "optB88-vdW": [2.27, 2.27, -7.5, -3.3, -0.4], "RPBE": [1.66, 1.66, -0.9, 2.1, 4.2], "log10_prefactor": 16.6}]}]}, "competing_reactions": {"fastest_steps_of_each_reactant_and_ligand": {"Ti(CH3)Cl3*": [{"step": "Ti(CH3)Cl3* → Ti(CH3)Cl2* + Cl*, with no saddle by assumption", "note": "Many starts of Ti(CH3)Cl3* fell apart as they relaxed on the learned potential PET-MAD, so the simulation lets it split and rejoin with no saddle, beside any path that has one. DFT didn't test that.", "reaction_energy_eV": {"rev-vdW-DF2": -1.91, "r²SCAN+rVV10": -1.98, "optB88-vdW": -1.83, "RPBE": -1.64}}, {"step": "Ti(CH3)Cl3* → TiCl3* + CH3*", "rev-vdW-DF2": [-1.97, 0.21, 11.5, 11.8, 12.0], "r²SCAN+rVV10": [-2.03, 0.27, 10.9, 11.3, 11.6], "optB88-vdW": [-1.88, 0.24, 11.2, 11.6, 11.8], "RPBE": [-1.68, 0.58, 7.6, 8.6, 9.3], "bonds_at_the_saddle": "Ti–C 2.82 Å", "log10_prefactor": 13.7}, {"step": "Ti(CH3)Cl3* → Ti(CH3)Cl2* + Cl*", "rev-vdW-DF2": [-1.91, 0.13, 11.5, 11.7, 11.9], "r²SCAN+rVV10": [-1.98, 0.13, 11.4, 11.7, 11.8], "optB88-vdW": [-1.83, 0.13, 11.5, 11.7, 11.9], "RPBE": [-1.64, 0.17, 11.1, 11.4, 11.6], "bonds_at_the_saddle": "Ti–Cl 2.68 Å", "log10_prefactor": 12.8}, {"step": "Ti(CH3)Cl3* → Ti(CH3)Cl3(g)", "rev-vdW-DF2": [2.87, 2.87, -11.3, -6.2, -2.6], "r²SCAN+rVV10": [3.0, 3.0, -12.7, -7.4, -3.6], "optB88-vdW": [2.83, 2.83, -10.8, -5.8, -2.3], "RPBE": [1.39, 1.39, 4.5, 6.9, 8.5], "log10_prefactor": 19.1}], "Si3H8*": [{"step": "Si3H8* → SiH3SiH2SiH2* + H*, with no saddle by assumption", "values": "as above"}, {"step": "Si3H8* → SiH3SiH2* + SiH3*", "note": "Its lowest proposed path had no saddle. Any further barrier is the height of a pose on that path over the lowest one.", "rev-vdW-DF2": [-2.12, 0.0, 12.5, 12.3, 12.2], "r²SCAN+rVV10": [-2.24, 0.0, 12.0, 11.9, 11.9], "optB88-vdW": [-2.01, 0.0, 11.7, 11.7, 11.7], "RPBE": [-1.74, 0.19, 9.6, 9.9, 10.2], "log10_prefactor": 12.3}, {"step": "Si3H8* → SiH3SiHSiH3* + H*", "rev-vdW-DF2": [-1.69, 0.27, 10.4, 10.9, 11.2], "r²SCAN+rVV10": [-1.8, 0.31, 10.0, 10.5, 10.9], "optB88-vdW": [-1.61, 0.26, 10.5, 11.0, 11.3], "RPBE": [-1.41, 0.29, 10.2, 10.7, 11.1], "bonds_at_the_saddle": "Si–H 2.44 Å", "log10_prefactor": 13.3}, {"step": "Si3H8* → Si3H8(g)", "rev-vdW-DF2": [2.64, 2.64, -9.7, -4.9, -1.5], "r²SCAN+rVV10": [2.74, 2.74, -10.8, -5.8, -2.3], "optB88-vdW": [2.53, 2.53, -8.5, -3.9, -0.7], "RPBE": [1.47, 1.47, 2.8, 5.4, 7.3], "log10_prefactor": 18.3}], "CH3*": [{"step": "CH3* → CH2* + H*", "rev-vdW-DF2": [-0.64, 1.09, 3.4, 5.2, 6.5], "r²SCAN+rVV10": [-0.66, 1.12, 3.1, 4.9, 6.2], "optB88-vdW": [-0.59, 1.14, 2.8, 4.7, 6.1], "RPBE": [-0.45, 1.13, 2.9, 4.8, 6.1], "bonds_at_the_saddle": "C–H 1.54 Å", "log10_prefactor": 14.8}, {"step": "CH3* → CH3(g)", "rev-vdW-DF2": [3.22, 3.22, -16.3, -10.5, -6.4], "r²SCAN+rVV10": [3.15, 3.15, -15.5, -9.9, -5.9], "optB88-vdW": [3.12, 3.12, -15.3, -9.7, -5.7], "RPBE": [2.5, 2.5, -8.7, -4.2, -1.1], "log10_prefactor": 17.8}]}, "the_precursor_alone": {"about": "One dose and purge of the precursor on the clean face at 400 °C, in rev-vdW-DF2's simulation.", "gases_given_off_less_taken_up_per_nm2": {"Ti(CH3)Cl3(g)": -32, "TiCl3(g)": 21, "CH3(g)": 16, "H2(g)": 14, "TiCl4(g)": 8.2, "C2H2(g)": 0.33, "C2H4(g)": 0.21}, "left_on_each_nm2": {"C2H2*": 6.5, "Ti*": 2.7, "H*": 2.2, "C*": 0.73, "C2*": 0.14}, "doubt": "For its gases to leave at 400 °C, the model's crowding has to weaken their binding: TiCl3's by at least 1.8 eV and C2H2's by at least 1.9 eV. On a real face they may stay, or react in another way.", "one_of_its_routes": "Ti(CH3)Cl3(g) → TiCl3(g) + CH3(g)", "steps": [{"step": "Ti(CH3)Cl3(g) → Ti(CH3)Cl3*", "values": "as above"}, {"step": "Ti(CH3)Cl3* → TiCl3* + CH3*", "values": "as above"}, {"step": "TiCl3* → TiCl3(g)", "rev-vdW-DF2": [4.34, 4.34, -27.5, -19.6, -14.1], "r²SCAN+rVV10": [4.35, 4.35, -27.6, -19.7, -14.2], "optB88-vdW": [4.25, 4.25, -26.5, -18.8, -13.4], "RPBE": [2.93, 2.93, -12.5, -7.3, -3.6], "log10_prefactor": 18.5}, {"step": "CH3* → CH3(g)", "values": "as above"}]}, "by_thermodynamics": {"about": "Each reactant's most favourable overall reaction by itself or with the film, whatever its rate, among the calculated solids and this network's gases, by rev-vdW-DF2's free energy at 300 °C.", "Ti(CH3)Cl3": {"reaction": "12/5 Ti5Si3(s) + Ti(CH3)Cl3(g) → 9/5 Ti5Si4(s) + 3/2 TiCl2(s) + 3/2 TiH2(s) + TiC(s)", "electronic energy, and free energy at 200, 300 and 400 °C with each gas at 1 bar, in eV": {"rev-vdW-DF2": [-3.57, -2.24, -1.94, -1.65], "r²SCAN+rVV10": [-3.65, -2.32, -2.02, -1.72], "optB88-vdW": [-3.82, -2.49, -2.19, -1.9], "RPBE": [-0.8, 0.52, 0.82, 1.12]}, "agreement": "The functionals disagree on the sign at 300 °C, where they differ by up to 3.01 eV, or 173% of its mean size."}, "Si3H8": {"reaction": "31/5 Ti5Si3(s) + Si3H8(g) → 27/5 Ti5Si4(s) + 4 TiH2(s)", "electronic energy, and free energy at 200, 300 and 400 °C with each gas at 1 bar, in eV": {"rev-vdW-DF2": [-7.47, -5.71, -5.37, -5.02], "r²SCAN+rVV10": [-7.62, -5.86, -5.52, -5.17], "optB88-vdW": [-7.31, -5.55, -5.21, -4.86], "RPBE": [-4.92, -3.16, -2.82, -2.47]}, "agreement": "The functionals agree on the sign at 300 °C, where they differ by up to 2.70 eV, or 57% of its mean size."}}, "decomposition_in_the_gas": {"method": "Single points in Gaussian bases in our DFT code, on PBE0-D3(BJ) structures, for the single steps that a search with the learned potential OrbMol-v2 found likeliest. Saddles have transition-state theory's rates, and bonds that break without one a ceiling, from rejoining at every collision. The rates are for 10 Pa of the vapour in 100 Pa of N2, and are forward ones alone, so less is lost where the products rejoin. Surfaces, chains and routes of several steps aren't counted, and can be far faster. Against 5 measured rates of silanes' and aluminium alkyls' eliminations at high pressure, the rates were off by a mean factor of 18.1 in ωB97M-V, 19.8 in PBE0-D3(BJ) and 86.0 in r²SCAN-D4. As free-energy barriers, in ωB97M-V, 8 differences between them of over 0.2 eV (0.68 on average) were 29% off, and 100% had the right sign. So ωB97M-V missed our pass mark (tenfold, with differences under 50% off and 85% right in sign). No transition metal's rate was checked, nor the slowing at low pressure. These rates aren't in the simulation.", "Ti(CH3)Cl3": {"fastest_at_400_°C": "Ti(CH3)Cl3 → TiCl3 + CH3", "log10 of a ceiling on the calculated channels' forward rate per second at 200, 300 and 400 °C": {"ωB97M-V": [-5.4, -1.9, 0.3], "PBE0-D3(BJ)": [-5.9, -2.3, 0.0], "r²SCAN-D4": [-7.2, -3.2, -0.7], "ωB97M(2)": [-7.0, -3.1, -0.6], "CCSD(T)": [-7.2, -3.2, -0.7]}}, "Si3H8": {"fastest_at_400_°C": "Si3H8 → SiH3SiH + SiH4", "log10 of a ceiling on the calculated channels' forward rate per second at 200, 300 and 400 °C": {"ωB97M-V": [-6.4, -2.3, 0.6], "PBE0-D3(BJ)": [-8.8, -4.2, -1.2], "r²SCAN-D4": [-8.9, -4.2, -1.1], "ωB97M(2)": [-6.9, -2.7, 0.2], "CCSD(T)": [-7.0, -2.7, 0.2]}}}}, "simulated_growth": {"about": "Simulated every 25 °C. Growth is the metal's atoms a nm² in the last cycle, and counts from 0.15. It's unlimited, as in chemical vapour deposition, if it's over 30 or if a dose of the precursor by itself still deposits over a quarter as much after 200 to 1,900 s of it, on the shared steps, which lack any traps or routes that this cycle's add. That deposit may then still be changing, by tenfold or more. What one reactant deposits otherwise is named at about that share, and etching is a net loss of the metal. Such rates assume an endless supply of gas. Self-limited growth needn't be saturated, since the cycle may clear the residues that stop a reactant by itself. A window is where growth is self-limited, the metal's share of the deposit is within 9 at.% of the film's, the precursor doesn't go on depositing with its residues, and no foreign solid is named. One is named only if it's favoured at the end of every dose (in unlimited growth, of the precursor's), among the elements and the incomplete set of compounds, nearly all binary, that were calculated. The face also has to hold over one atom a nm² of each of its foreign elements, even if only in whole ligands, so a solid may be favoured within a window too. Of several, the one that gains most for each of its atoms is named, though another may be more stable. Where the cycles swing, and no solid passes that test in all of them, one that passes it in over half of them is named. Wherever growth passed those tests as self-limited, up to five cycles were also run with the precursor's dose 100 times as long, and likewise with that of any co-reactant with Al or Zn. The precursor's part of a deposit is its metal, and that co-reactant's is all the rest. Unless that part was then under 4.5 atoms a nm², or under 7.5 times the usual growth, whole runs followed with the dose 10 and 100 times as long, and one that swings gives its mean. A rise from one length to the next is steep if each usual dose's length adds over 0.15 atoms a nm², and over a quarter of the usual growth. Growth doesn't count as self-limited where that part passes 45 atoms a nm² (80 for the precursor on a metal, with a co-reactant of Si or B, or with one of Al or Zn where the precursor alone deposits under 0.15) with or after a steep rise, even if it then levels off. Where the hundredfold dose gave under 45, but over 13.5 and over 22.5 times the usual growth, a dose 1,000 times as long was run too, which counts only if its own rise is steep. All those runs start from the clean face, which a longer dose can poison sooner, so a rise can be missed. The amounts are given up to 400 °C, and not for the further runs. All four functionals put every checked deposition from a halide, a carbonyl or RuO4 too far uphill, by about half of its enthalpy's mean size, so a lack of growth, or etching, may be false even where they agree.", "doubt": "Any metal from the precursor by itself grows at this compound face's rates, though it would soon cover the face, so such growth may be false. The precursor's carbon has no sink in the model's main runs, so any that stays shuts the face, and limits the growth by assumption. A lack of deposition by the precursor alone, or a window's upper end, is therefore no sign that it's stable. In the other limit, if its carbon can also become graphite with no barrier, which may be too easy, the precursor alone first goes on depositing at 425 °C in rev-vdW-DF2. Only bare C atoms and chains become graphite, so any other fragments can jam the face, and delay that by over 100 K. TiCl3 leaves as fast as its vapour pressure in the model allows at 200 °C in r²SCAN+rVV10. That rate is an upper bound, and the pressure can be several powers of ten off, so any etching, onset or end of growth there is unsure. Near or below the simulated amounts of C*, DFT's layers rebuild the face or react, so their saturation is unsure, and a real face may go on reacting.", "rev-vdW-DF2": {"outcomes": {"50 to 125 °C": "no growth of Ti5Si3, with solid TiC favoured", "150 to 500 °C": "no growth of Ti5Si3, with solid SiC favoured", "525 to 650 °C": "no growth of Ti5Si3, with solid SiC favoured; the precursor by itself deposits more if its residues can form Ti2C"}, "°C": [100, 150, 200, 250, 300, 350, 400], "Ti in a cycle": [0.0086, 0.0068, 0, 0, 0, 0, 0], "Si in a cycle": [0.005, 0.014, 0, 0, 0, 0, 0], "Ti from the precursor alone, with no sink for its carbon": [0, 0, 0, 0, 0, 0, 0], "Ti from the precursor alone, if its residues can form solids, and its carbon graphite, with no barrier": [0, 0, 0, 0, 0, 0, 0.073], "still_changing_in_the_last_cycle": "125 to 150 °C", "C left in broken ligands by its first dose": [2.2, 2.2, 8.7, 9.1, 9.7, 14], "at_400_°C_where_the_cycles_give_no_growth": {"left_on_each_nm2": {"C*": 6.6, "C2*": 1.2}, "most_limiting_step": "The face is still slowly filling with C, of which the doses remove less than they bring."}}, "r²SCAN+rVV10": {"outcomes": {"50 to 125 °C": "no growth of Ti5Si3, with solid TiC favoured", "150 °C": "no growth of Ti5Si3", "175 to 475 °C": "no growth of Ti5Si3, with solid SiC favoured", "500 to 525 °C": "no growth of Ti5Si3, with solid SiC favoured; the precursor by itself deposits more if its residues can form TiC", "550 °C": "no growth of Ti5Si3, with solid SiC favoured; the precursor by itself deposits more if its residues can form Ti8C5", "575 to 625 °C": "no growth of Ti5Si3, with solid SiC favoured; the precursor by itself deposits more if its residues can form Ti2C", "650 °C": "no growth of Ti5Si3, with solid SiC favoured; the precursor by itself deposits more if its residues can form Ti8C5"}, "°C": [100, 150, 200, 250, 300, 350, 400], "Ti in a cycle": [0, 0.0099, 0, 0, 0, 0, 0], "Si in a cycle": [0, 0, 0, 0, 0, 0], "Ti from the precursor alone, with no sink for its carbon": [0, 0, 0, 0, 0, 0, 0], "Ti from the precursor alone, if its residues can form solids, and its carbon graphite, with no barrier": [0, 0, 0, 0, 0, 0, 0.0063], "C left in broken ligands by its first dose": [2.2, 2.2, 2.3, 6.1, 9.0, 9.2, 9.8], "at_400_°C_where_the_cycles_give_no_growth": {"most_limiting_step": "None was confirmed. Making C2H2* → C2H2(g) ten times faster both ways raises the growth a few cycles later from 6.1e-05 to 0.002, the most of 36 tried that pile up no residue, but that gain fades. Over the last 20 of 200 more cycles the mean growth is 1.1e-05 with that haste, and 2.1e-08 without. No other step was followed so long."}}, "optB88-vdW": {"outcomes": {"50 to 100 °C": "no growth of Ti5Si3, with solid TiC favoured", "125 °C": "no growth of Ti5Si3", "150 to 350 °C": "no growth of Ti5Si3, with solid SiC favoured", "375 to 400 °C": "no growth of Ti5Si3, with solid SiC favoured; the precursor by itself deposits more if its residues can form Ti2C", "425 to 650 °C": "no growth of Ti5Si3, with solid SiC favoured; the precursor by itself deposits more if its residues can form Ti8C5"}, "°C": [100, 150, 200, 250, 300, 350, 400], "Ti in a cycle": [0.0099, 0, 0, 0, 0, 0.034, 0], "Si in a cycle": [0, 0.0068, 0, 0, 0, 0.067, 0], "Ti from the precursor alone, with no sink for its carbon": [0, 0, 0, 0, 0, 0, 0.015], "the same if its residues can form solids": [0, 0, 0, 0, 0, 0, 0.95], "Ti from the precursor alone, if its residues can form solids, and its carbon graphite, with no barrier": [0, 0, 0, 0, 0, 0, 0.93], "still_changing_in_the_last_cycle": "125 to 175 and 350 °C", "earlier_cycles_that_did_grow_where_the_last_doesn't,_if_ten_or_more": {"375 °C": 21}, "C left in broken ligands by its first dose": [2.2, 2.2, 9.2, 9.1, 9.8, 13], "at_400_°C_where_the_cycles_give_no_growth": {"left_on_each_nm2": {"C*": 6.8, "C2*": 0.14}, "most_limiting_step": "The face is still slowly filling with C, of which the doses remove less than they bring."}}, "RPBE": {"outcomes": {"50 to 75 °C": "no growth of Ti5Si3", "100 to 150 °C": "self-limited growth, off the film's composition", "175 °C": "no growth of Ti5Si3", "200 to 275 °C": "self-limited growth, off the film's composition", "300 °C": "no growth of Ti5Si3, with solid SiC favoured", "325 °C": "no growth of Ti5Si3, with solid SiC favoured; the precursor by itself deposits more if its residues can form Ti2C", "350 to 375 °C": "no growth of Ti5Si3, with solid SiC favoured; the precursor by itself deposits more if its residues can form Ti8C5", "400 °C": "no growth of Ti5Si3, with solid SiC favoured; the precursor by itself deposits more if its residues can form TiC", "425 to 650 °C": "no growth of Ti5Si3, with solid SiC favoured"}, "°C": [100, 150, 200, 250, 300, 350, 400], "Ti in a cycle": [0.2, 0.41, 0.16, 0.81, 0, 0, 0], "Si in a cycle": [0.4, 0.82, 0.32, 1.6, 0, 0, 0], "Ti from the precursor alone, with no sink for its carbon": [0, 0, 0, 0, 0, 0], "the same if its residues can form solids": [0, 0, 0, 0, 0.038, 2.4, 7.6], "Ti from the precursor alone, if its residues can form solids, and its carbon graphite, with no barrier": [0, 0, 0, 0, 0.038, 2.4, 7.6], "atoms a nm² in a cycle with longer doses of Ti(CH3)Cl3": {"125 °C, where a longer dose's amounts are still changing": {"times as long": [1, 10, 100], "Ti": [0.39, 0.8, 0.74], "Si": [0.77, 1.6, 1.4]}, "250 °C, where a longer dose's amounts are still changing": {"times as long": [1, 10, 100], "Ti": [0.81, 2.2, 4.0], "Si": [1.6, 4.5, 8.0]}, "275 °C, where a longer dose's amounts are still changing": {"times as long": [1, 10, 100], "Ti": [0.8, 0.25, 0], "Si": [1.6, 0.5, 0]}}, "still_changing_in_the_last_cycle": "100 to 175 and 275 °C", "earlier_cycles_that_did_grow_where_the_last_doesn't,_if_ten_or_more": {"175 °C": 76, "300 °C": 13}, "where_the_layer_swings_from_cycle_to_cycle_so_that_the_last_ones'_mean_is_given": "75 °C", "C left in broken ligands by its first dose": [2.2, 2.4, 5.1, 7.8, 4.4], "at_75_°C_where_the_cycles_give_no_growth": {"left_on_each_nm2": {"H*": 4.8, "SiH3SiH2*": 3.8, "CH2*": 2.4, "Ti(CH3)Cl2*": 1.1}}}, "rev-vdW-DF2, if every adsorbate crowds every other": {"50 to 125 °C": "no growth of Ti5Si3, with solid TiC favoured", "150 °C": "no growth of Ti5Si3, with solid SiC favoured", "175 to 200 °C": "no growth of Ti5Si3, with solid TiC favoured", "225 to 250 °C": "no growth of Ti5Si3, with solid SiC favoured", "275 °C": "self-limited growth, off the film's composition, with solid TiC favoured", "300 °C": "growth, with solid TiC favoured; a dose converts or removes nearly all of the main solid within reach, so the amounts may depend on that assumed depth; the deposit rises steeply with a longer dose of Ti(CH3)Cl3, to several layers", "325 °C": "self-limited growth, off the film's composition, with solid TiC favoured; a dose converts or removes nearly all of the main solid within reach, so the amounts may depend on that assumed depth", "350 °C": "self-limited growth, off the film's composition, with solid C favoured; a dose converts or removes nearly all of the main solid within reach, so the amounts may depend on that assumed depth", "375 to 400 °C": "unlimited growth, off the film's composition, with solid TiC favoured; a dose converts or removes nearly all of the main solid within reach, so the amounts may depend on that assumed depth", "425 to 475 °C": "unlimited growth, off the film's composition, with solid TiC favoured; a dose converts or removes nearly all of the main solid within reach, so the amounts may depend on that assumed depth; the precursor by itself deposits more if its residues can form Ti2C", "500 to 550 °C": "unlimited growth, off the film's composition, with solid TiC favoured; the precursor by itself deposits more if its residues can form Ti2C", "575 to 650 °C": "no growth of Ti5Si3, with solid SiC favoured; the precursor by itself deposits more if its residues can form Ti2C"}, "rev-vdW-DF2, if a metal atom can join or leave the film with one halogen, as at a kink": {"50 to 100 °C": "no growth of Ti5Si3, with solid TiC favoured", "125 to 500 °C": "no growth of Ti5Si3, with solid SiC favoured", "525 to 650 °C": "no growth of Ti5Si3, with solid SiC favoured; the precursor by itself deposits more if its residues can form Ti2C"}}, "one_simulated_cycle": {"about": "Cycle 100 of rev-vdW-DF2's simulation at 400 °C, on each nm². Only the largest amounts are given.", "doses": [{"dose": "Ti(CH3)Cl3", "gases_given_off_less_taken_up": {"Ti(CH3)Cl3(g)": -0.06, "TiCl3(g)": 0.06, "H2(g)": 0.053, "C2H2(g)": 0.028}, "left_after_its_purge": {"Si*": 17, "C*": 6.6, "H*": 2.1, "C2*": 1.2}, "change_in_solids": {}}, {"dose": "Si3H8", "gases_given_off_less_taken_up": {"H2(g)": 0.0073}, "left_after_its_purge": {"Si*": 17, "C*": 6.6, "H*": 2.1, "C2*": 1.2}, "change_in_solids": {}}]}, "simulated_window_up_to_400_°C": {"rev-vdW-DF2": "none", "r²SCAN+rVV10": "none", "optB88-vdW": "none", "RPBE": "none", "agreement": "No functional has one.", "rev-vdW-DF2, if every adsorbate crowds every other": "none", "rev-vdW-DF2, if the steps whose tops weren't found have no barrier": "none", "rev-vdW-DF2, if a metal atom can join or leave the film with one halogen, as at a kink": "none", "self-limited growth, without the window's other conditions": {"rev-vdW-DF2": "none", "r²SCAN+rVV10": "none", "optB88-vdW": "none", "RPBE": "100 to 150 and 200 to 275 °C"}}}